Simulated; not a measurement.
{"formula": "C2H6BiN9OS", "space_group": "P-1", "property": "Seebeck coefficient against doping and temperature", "of": {"carriers": "holes"}, "method": {"name": "Boltzmann equation at a constant relaxation time, on HSE06's bands with spin–orbit coupling, as our own script fitted them to its levels and r²SCAN's", "program": "The DFT code and BoltzTraP2 26.3.1", "known_error": "In our only tests with gaps over 1 eV in r²SCAN, on three oxides and TiCoSb, whose gaps reach 2.2 eV, it fell short of all 14 measured coefficients, typically by a third. Our checks add no k-points between the lines that a note describes, so a value can occasionally be off by several times what they show, above all where many bands cross near an edge, as in a supercell."}, "notes": ["Each mass is that of one parabolic band with as many holes and the same conductivity or Seebeck coefficient.", "While one sign of carrier conducts, the coefficient depends on how the relaxation time changes with energy, and not on its length. The second set of values has scattering in proportion to the density of states, which in doped crystals missed measurements by more, nearly always falling short, and sometimes had the wrong sign.", "The highest power factor is sought among the dopings of 10¹⁷ to 10²¹ per cm³ that give the coefficient the carriers' own sign, and leave the Fermi level within 0.5 eV of the gap.", "Doping only moves the Fermi level in the static crystal's bands, which is crude at 10²¹ per cm³. Phonon drag and polarons are left out, and whether the crystal can be so doped or so heated isn't calculated.", "The remaining notes are on the crystal's structure and ground state.", "r²SCAN makes azides too stable beside N₂. So an azide can seem stable though the real one would release energy by giving off N₂.", "Without spin–orbit coupling, the gap in r²SCAN+rVV10 of a compound of Pb, Bi or Po can be far wider than the real one, as it is in PbTe and Bi₂Te₃.", "With spin–orbit coupling a gap in r²SCAN+rVV10 is usually too narrow, so it needn't be nearer the real one than the gap without."], "caution": "Some of these results are doubtful; see the notes after them.", "structure": {"cell": {"a": 6.309, "b": 6.876, "c": 11.391, "alpha": 98.26, "beta": 103.97, "gamma": 104.64}, "sites": [["Bi", "2i", 0.2221, 0.3259, 0.0457], ["C", "2i", 0.121, 0.1533, 0.4055], ["C", "2i", 0.4193, 0.7381, 0.5595], ["O", "2i", 0.3105, 0.3697, 0.2657], ["N", "2i", -0.0083, 0.6207, 0.3226], ["N", "2i", 0.0064, 0.5943, 0.2239], ["N", "2i", 0.0224, 0.5657, 0.1195], ["N", "2i", 0.1272, 0.9336, 0.9242], ["N", "2i", 0.2715, 0.8722, 0.8948], ["N", "2i", 0.4087, 0.812, 0.8633], ["N", "2i", 0.411, 0.1652, 0.6944], ["N", "2i", 0.4394, 0.2595, 0.7911], ["N", "2i", 0.4705, 0.3597, 0.8932], ["H", "2i", 0.0489, 0.8851, 0.6596], ["H", "2i", 0.1323, 0.0258, 0.451], ["H", "2i", 0.1601, 0.2954, 0.4737], ["H", "2i", 0.2857, 0.6721, 0.6002], ["H", "2i", 0.3889, 0.8715, 0.5258], ["H", "2i", 0.4295, 0.6266, 0.4846], ["S", "2i", 0.3197, 0.176, 0.3169]], "relaxed_in": "r²SCAN+rVV10", "starting_structure": "a measured one from the Crystallography Open Database"}, "values": {"net_doping_per_cm3": [1e+18, 1e+19, 1e+20, 1e+21], "seebeck_coefficient_microvolt_per_K": {"300 K": [650, 452, 255, 76], "600 K": [710, 511, 313, 116], "900 K": [738, 539, 341, 140]}, "seebeck_coefficient_with_scattering_by_density_of_states_microvolt_per_K": {"300 K": [633, 435, 240, 63], "600 K": [700, 502, 304, 114], "900 K": [740, 541, 343, 151]}, "seebeck_coefficient_by_axis_microvolt_per_K": {"best conducting": {"300 K": [645, 447, 249, 65], "600 K": [698, 500, 302, 116], "900 K": [731, 532, 335, 145]}, "second": {"300 K": [690, 492, 295, 101], "600 K": [744, 545, 345, 123], "900 K": [756, 557, 357, 137]}, "third": {"300 K": [591, 392, 189, -6], "600 K": [636, 437, 237, 37], "900 K": [669, 471, 272, 74]}}, "conductivity_over_relaxation_time_1e18_per_ohm_m_s": {"300 K": [0.0083, 0.082, 0.81, 6.9], "600 K": [0.007, 0.07, 0.69, 6.1], "900 K": [0.006, 0.06, 0.59, 5.3]}, "conductivity_over_relaxation_time_by_axis_1e18_per_ohm_m_s": {"best conducting": {"300 K": [0.016, 0.16, 1.6, 13], "600 K": [0.013, 0.13, 1.3, 11], "900 K": [0.011, 0.11, 1.0, 9.3]}, "second": {"300 K": [0.006, 0.06, 0.61, 7.5], "600 K": [0.007, 0.07, 0.7, 7.0], "900 K": [0.0068, 0.068, 0.68, 6.1]}, "third": {"300 K": [0.0025, 0.024, 0.22, 0.67], "600 K": [0.0012, 0.012, 0.11, 0.53], "900 K": [0.00073, 0.0073, 0.069, 0.41]}}, "fermi_level_below_the_valence_band_top_eV": {"300 K": [-0.14, -0.08, -0.02, 0.09], "600 K": [-0.33, -0.21, -0.09, 0.07], "900 K": [-0.53, -0.35, -0.17, 0.05]}, "conductivity_mass_in_electron_masses": {"300 K": [3.4, 3.4, 3.5, 4.1], "600 K": [4.0, 4.0, 4.1, 4.6], "900 K": [4.7, 4.7, 4.7, 5.3]}, "seebeck_mass_in_electron_masses": {"300 K": [3.4, 3.4, 3.3, 2.6], "600 K": [2.7, 2.7, 2.6, 2.2], "900 K": [2.2, 2.2, 2.2, 1.8]}, "highest_power_factor_over_relaxation_time_1e10_W_per_m_K2_s": {"300 K": 6.3, "600 K": 10, "900 K": 11}, "doping_at_that_power_factor_per_cm3": {"300 K": 3e+20, "600 K": 5e+20, "900 K": 6e+20}, "seebeck_coefficient_at_that_power_factor_microvolt_per_K": {"300 K": 172, "600 K": 182, "900 K": 191}, "gap_of_these_bands_eV": 3.11}, "ground_state": {"method": "r²SCAN+rVV10", "program": "dft", "energy_above_hull_meV_per_atom": 437, "magnetic_order": "none"}, "notes_on_the_results": {"notes": ["The bands are r²SCAN's, corrected by a fit to HSE06's own levels at 37 k-points. Near the edges the fit misses a point that is left out of it by about 3 meV, on average.", "The bands have a gap of 3.11 eV, against a gap of 2.54 eV in r²SCAN with spin–orbit coupling.", "Within 0.3 eV of their top, the valence bands have maxima at Γ (one valley).", "The sums count the calculated bands' states within 1.2 eV of the band edges, with BoltzTraP2's limit on the Fermi function's argument (fd._FD_XMAX) set to 60. For the second set, our script finds the mean squared velocity at each energy in bins of 0.005 meV, on up to eight randomly shifted k-meshes.", "BoltzTraP2 interpolated the bands from 501 k-points that symmetry leaves distinct, and misses further points near the edges by about 1 meV. The crystal's lattice planes lie up to 10.8 Å apart, so each k-point near a band edge was put on a line of 12 across the zone, at right angles to those planes. As a check, the sums were repeated with lines of half as many, and with a Fourier series that is smoother from one line to the next, each time with other random shifts. That changes the given tables of Seebeck coefficients and conductivities by 2% or less, with a coefficient's size taken as at least 86 μV/K and at most 500.", "The values without an axis are for grains of all orientations side by side. In so low a symmetry the axes are the conductivity's principal ones, which are found anew at each doping and temperature. It can conduct under 5% as well along the third as it does at best, so the coefficient there is of little use."]}, "run_times": {"this_property": ["r²SCAN single point, 2 runs (40 atoms): 10 s (24 k-points) and 16 s (90 k-points) on 16 vCPUs (AMD EPYC).", "r²SCAN single point with band energies, 3 runs (40 atoms, 24 k-points): from 10 s (bands at 15 k-points) to 31 s (bands at 113 k-points) on 16 vCPUs (AMD EPYC), summing to 55 s.", "r²SCAN+SOC single point with band energies, 5 runs (40 atoms, 24 k-points): from 26 s (bands at 7 k-points) to 1.7 min (bands at 76 k-points) on 16 vCPUs, summing to 5.6 min.", "Gaussian-process model of a hybrid's correction to the bands, 3 runs: 1 to 2 s each on 4 vCPUs, summing to 5 s.", "HSE06+SOC single point with band energies, 4 runs (40 atoms, 12 k-points, light settings): from 59 s to 87 s (both of those: bands at 9 k-points) on 32 vCPUs (AMD EPYC), summing to 4.6 min.", "r²SCAN+SOC single point with band energies, 4 runs (40 atoms, 24 k-points): from 59 s to 3.4 min (both of those: bands at 72 k-points) on 16 vCPUs (Intel Xeon), summing to 8.0 min.", "BoltzTraP2, band interpolation and Boltzmann transport, 3 runs (40 atoms, 11 bands): from 17 s (252 irreducible k-points) to 22 s (501 irreducible k-points) on 4 vCPUs (AMD EPYC), summing to 57 s.", "BoltzTraP2, band interpolation and search for valleys (40 atoms, 11 bands, 217 irreducible k-points): 4 s on 4 vCPUs (AMD EPYC).", "Together these used 6.5 vCPU-hours."]}}